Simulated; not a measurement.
{"formula": "InSb", "space_group": "F-43m", "property": "sound speeds, the Debye temperature, and rough estimates of the thermal conductivity", "method": {"name": "Christoffel's equation for sound, starting from the crystal as relaxed in SCAN", "program": "VASP 6.6.1", "run_in": "SCAN", "by_quantity": ["Debye temperature, longitudinal speed of sound, transverse speed of sound: SCAN, from the elastic constants"], "in_general": "The elastic constants, from strained cells in the ground state's own method, give the speeds and the Debye temperature. Cahill's model gives the conductivity of a glass, and Slack's formula a rough one for the crystal, with no scattering calculated and the anharmonicity guessed from Poisson's ratio. In our test on 51 measured crystals, with r²SCAN's elastic constants, Slack's was typically off by a factor of 2.6, either way. The ground state's own program gives the stresses. Our own scripts fit the elastic constants to them, and apply the published formulas."}, "structure": {"cell": {"a": 6.528}, "sites": [["In", "4a", 0, 0, 0], ["Sb", "4c", 0.25, 0.25, 0.25]], "relaxed_in": "SCAN", "starting_structure": "a measured one from the Crystallography Open Database"}, "values": {"longitudinal_sound_speed_of_a_polycrystal_in_km/s": 3.6, "shear_sound_speed_of_a_polycrystal_in_km/s": 1.99, "Debye_mean_of_the_sound_speeds_in_km/s": 2.19, "highest_sound_speed_in_any_direction_in_km/s": 3.83, "lowest_sound_speed_in_any_direction_in_km/s": 1.6, "acoustic_impedance_of_a_polycrystal_in_MRayl": 20.3, "Debye_temperature_from_the_elastic_constants_in_K": 200, "least_lattice_thermal_conductivity_at_300_K_by_Cahill's_model_in_W/(m_K)": 0.38, "lattice_thermal_conductivity_at_300_K_by_Slack's_formula_in_W/(m_K)": null}, "notes_on_the_results": {"notes": ["Sound, from the elastic constants by VASP's SCAN: in a polycrystal 3.60 km/s lengthwise and 1.99 in shear, from a bulk modulus of 43.3 GPa, a shear modulus of 22.3 GPa and a density of 5.65 g/cm³. Its acoustic impedance is 20.3 MRayl.", "The three waves' speeds in km/s are 3.33, 2.29 and 2.29 along a. Over all directions they range from 1.60 to 3.83.", "Debye temperature: 200 K, from a mean speed of 2.19 km/s, which is over the single crystal's directions and weights the slowest waves most.", "Cahill's model gives 0.38 W/(m K) at 300 K for the conductivity that its lattice would have as a glass, which is roughly the least that it could have.", "In SCAN it is a metal, whose electrons carry and scatter heat, so Slack's estimate is left out."]}, "run_times": {"this_calculation": ["The learned potential PET-OMat, finite-difference Hessian to precondition DFT's relaxation, 2 runs (2 atoms): 14 s each on 4 vCPUs (AMD EPYC).", "VASP, SCAN relaxation in a fixed cell for the elastic constants, 2 runs (2 atoms, 18×18×18 k-mesh): 13 min (2 steps) and 17 min (3 steps) on 16 vCPUs (AMD EPYC).", "Together these used 8.0 vCPU-hours."]}}